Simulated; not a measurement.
{"formula": "SrGe2F6", "space_group": "C2/m", "property": "dielectric response", "method": {"name": "r²SCAN perturbation theory for the field, and r²SCAN+rVV10 finite displacements for the vibrations, at 0 K", "program": "dft", "known_error": "In our tests against measurements, in r²SCAN, electronic permittivities of main-group and closed-shell compounds were typically 4% too high (65 crystals), and static ones under 20 were 4% off (85, mostly measured at room temperature)."}, "notes": ["The indices and the reflectance, at normal incidence, hold well below the gap and above the vibrations, and the polarisability is by Clausius and Mossotti's relation. A single permittivity is a mean over directions, and the single index and the reflectance follow from the mean electronic permittivity. The principal indices are listed lowest first, and the birefringence is their spread.", "Tensors have x along a and y in the plane of a and b, and a Born tensor is that of the atom at its site's listed position, with a row for each direction of the field. An element's sites are numbered in the structure's order.", "The listed frequencies are harmonic, at Γ and transverse, with each degenerate set given once. Stability away from Γ wasn't calculated.", "The remaining notes are on the crystal's structure and ground state.", "The gap of a halide in r²SCAN+rVV10 is typically 25 to 35% too narrow, by our tests."], "caution": "Some of these results are doubtful; see the notes after them.", "values": {"static_permittivity": 7.02, "electronic_permittivity": 2.6, "ionic_permittivity": 4.42, "refractive_index": 1.61, "principal_refractive_indices": [1.545, 1.597, 1.695], "birefringence": 0.15, "reflectance_below_the_gap": 0.055, "electronic_polarisability_Å3_per_formula_unit": 12.0, "static_permittivity_tensor": [[7.69, 0, -1.07], [0, 7.19, 0], [-1.07, 0, 6.19]], "electronic_permittivity_tensor": [[2.87, 0, -0.03], [0, 2.55, 0], [-0.03, 0, 2.39]], "born_charges_e": [{"site": "Sr", "mean": 2.73, "tensor": [[2.74, 0, -0.05], [0, 2.89, 0], [-0.29, 0, 2.54]]}, {"site": "Ge", "mean": 2.26, "tensor": [[2.24, 0, 0.37], [0, 2.34, 0], [0.13, 0, 2.2]]}, {"site": "F1", "mean": -1.33, "tensor": [[-2.4, 0, -0.43], [0, -0.72, 0], [-0.09, 0, -0.88]]}, {"site": "F2", "mean": -1.15, "tensor": [[-0.61, -0.03, 0.04], [-0.02, -1.54, 0.75], [0.05, 0.57, -1.29]]}], "infrared_active_frequencies_cm-1": [71, 87, 134, 164, 165, 179, 246, 254, 291, 372, 478, 518], "permittivity_that_each_adds": [0.28, 0.3, 1.39, 0.19, 0.54, 0.38, 0.01, 0.02, 0.17, 0.61, 0.33, 0.21], "other_optical_frequencies_cm-1": [27, 77, 110, 127, 178, 186, 237, 239, 319, 425, 494, 547], "highest_polar_longitudinal_frequency_cm-1": 591}, "structure": {"cell": {"a": 9.861, "b": 6.725, "c": 4.412, "beta": 79.77}, "sites": [["Sr", "2a", 0, 0, 0], ["Ge", "4i", 0.3339, 0, 0.4411], ["F", "4i", 0.1417, 0, 0.4185], ["F", "8j", 0.1388, 0.3026, 0.8517]], "relaxed_in": "r²SCAN+rVV10", "starting_structure": "a calculated one from the Alexandria database"}, "ground_state": {"method": "r²SCAN+rVV10", "program": "dft", "energy_above_hull_meV_per_atom": 96, "magnetic_order": "none"}, "notes_on_the_results": {"notes": ["Of the 4.42 that the ions add to the mean permittivity, 1.39 comes from the vibration at 134 cm⁻¹ (kinetic energy 57% Sr and 42% F), 0.61 from that at 372 cm⁻¹ (76% F and 23% Ge) and 0.54 from that at 165 cm⁻¹ (84% F and 16% Sr). The lowest vibration that adds 0.1 or more is at 71 cm⁻¹ (70% F and 24% Ge), and adds 0.28. The polar vibrations' mean frequency, weighted by what each adds and taken over inverse squares, is 142 cm⁻¹.", "The lowest optical vibration's kinetic energy is 98% F, and the highest one's 83% F and 17% Ge.", "The lowest vibration at Γ, at 27 cm⁻¹, is too near zero to tell whether the crystal would distort.", "The structure's symmetry forbids piezoelectricity.", "The remaining notes are on the crystal's structure and ground state.", "The crystal's relaxation moved far from the starting structure.", "The crystal's strongest bonds, judged by their lengths, formed layers before its relaxation, and now form a three-dimensional network."]}, "run_times": {"this_property": ["r²SCAN+rVV10 finite-difference Γ-point phonons with their ground state (9 atoms, 64 k-points): 32 s on 16 vCPUs (AMD EPYC).", "r²SCAN DFPT permittivity and Born charges with their ground state (9 atoms, 64 k-points, further k-points of its own for the field's response): 10 s on 16 vCPUs (AMD EPYC).", "Together these used 11 vCPU-minutes."]}}